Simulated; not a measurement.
{"formula": "Ba2NiNbO6", "space_group": "Fm-3m", "property": "magnetic ground state among collinear orders", "method": {"name": "r²SCAN+U (U = 2.4 eV on Ni)", "program": "dft", "known_error": "On oxides and halides with a U in our tests, it told rightly whether a magnet has a net moment or is an antiferromagnet in 158 of 184, missed measured ordered moments by 0.3 μB on average, and gave an order to 10 of 11 that really have none. Its competing phases and elements may have used any of our builds. Put on one zero, their energies agreed within 0.13 meV per atom in nine of ten, but about one magnetic run in fifty ended in another state."}, "notes": ["The moments are spins alone, and a site's is that within a sphere whose radius is about 0.4 of its atom's shortest bond.", "The polarisation is averaged over about 0.1 eV."], "caution": "Some of these results are doubtful; see the notes after them.", "structure": {"cell": {"a": 8.056}, "sites": [["Ba", "8c", 0.25, 0.25, 0.25], ["Ni", "4a", 0, 0, 0], ["Nb", "4b", 0.5, 0.5, 0.5], ["O", "24e", 0.2527, 0, 0]], "relaxed_in": "r²SCAN+U (U = 2.4 eV on Ni)", "starting_structure": "a calculated one from the Alexandria database"}, "values": {"magnetic_order": "ferromagnetic", "kind_of_order_is_decided_in_this_method": false, "net_moment_μB_per_formula_unit": 1.0, "magnetisation_T": 0.089, "site_moments_μB": {"Ni": 1.38, "Nb": 0.03, "O": -0.08}, "spin_polarisation_at_fermi_level_percent": 100, "whole_band_gap_of_the_insulating_spin_eV": 3.11, "list_of_orders": [{"order": "parallel spins", "energy_meV_per_magnetic_atom": 0}, {"order": "spins opposed in 2/3 of the Ni–Ni pairs at 5.70 Å", "energy_meV_per_magnetic_atom": 0.6}, {"order": "spins opposed in 1/4 of the Ni–Ni pairs at 5.70 Å", "energy_meV_per_magnetic_atom": 61}, {"order": "spins opposed in half of the Ni–Ni pairs at 5.70 Å", "energy_meV_per_magnetic_atom": 262}]}, "ground_state": {"method": "r²SCAN+U", "program": "dft", "energy_above_hull_meV_per_atom": 66}, "notes_on_the_results": {"notes": ["By their coarse meshes of k-points, the list's energies can be several meV off.", "The magnetic order is undecided, since the lowest states are too close to rank with confidence. One of them has opposed spins and no net moment, and the values are for another.", "This is the lowest state found from five collinear starts. The list's distances and energies, per Ni, are from rougher runs with fewer k-points, on the structure relaxed from parallel spins. With the full k-points, and relaxed only where that promised a gain, the best other state lies 0.3 meV per Ni higher. The list leaves out the state without moments, which lies at +976.", "The electrons with a U may settle in several states, and this is the lowest that a search found in this cell.", "It is a half-metal, with its gap in the minority spin.", "The crystal comes out as a metal with its U, which suits insulators: a U favours moments, and an order of charges or orbitals that would open a gap can be missed."]}}